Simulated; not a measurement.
{"material": "amorphous Hf₀.₆Ti₀.₄O₂ on Si", "family": "amorphous insulators on silicon, germanium and other cubic channels", "design": {"channel": "Si", "host": "Hf", "guest": "Ti", "share": 0.4, "nitrogen": 0}, "what": "one periodic stack of amorphous Hf₀.₆Ti₀.₄O₂ and Si(001), with two interfaces", "formula": "Hf22Ti15O90Si88", "method": "A stack is periodic, with two abrupt interfaces on Si(001), and has no native oxide, interlayer, hydrogen or fixed charge. The insulator has just enough extra anions to take the electrons of the faces' cut bonds. The insulator was melted and quenched between the faces by the learned potential PET-MAD, with every mass set to 25 u, under restraints that keep the channel whole, its back bonds free of anions, the anions apart and the film unpolarised. Then r²SCAN relaxed it for up to about eight steps at one k-point, with the channel's inner planes held, and lined up the two sides by the potentials at their atoms. The insulator's edges are medians over 6 cells of the glass alone, which PET-MAD quenched and r²SCAN relaxed. They are from PBE0 with 1/ε∞ of exact exchange, in one snapshot of PET-MAD's zero-point and 300 K vibrations. The channel's edges are HSE06's at r²SCAN's lattice, with the valence edge raised as spin–orbit coupling raises r²SCAN's. The code is our DFT code, but for the channel's lattice and spin–orbit shift and the glass's ε∞, which are VASP's.", "check_against_measurements": {"summary": "This method failed its check, against internal photoemission from one group on 12 channels and photoemission from seven groups on silicon. Between channels, a change in the insulator's conduction edge over the channel's valence edge was 0.68 eV off (root mean square), where 0.5 was allowed and predicting no change gives 0.70. A change of insulator was 0.69 eV off for electrons, against 0.64, and 0.87 for holes, against 0.92. Without silica, both were about twice as far off as predicting no change. Against internal photoemission, the conduction edges of insulators other than silica lay 0.5 eV too low on silicon, on average, and 0.5 eV too high on germanium. Barriers for holes were 0.7 eV too high on average, and Al₂O₃'s and HfO₂'s on silicon 0.9 to 2.3 eV too high. Nine of the alloy channels weren't compared, SiGe among them. The channel's gap, which the barrier for electrons subtracts, is unchecked, as are the density, the permittivity and the bonds.", "properties": {}}, "caveats": ["The potential feels no long-range field, and it sets where the ions near the interface end up, and so the interface's dipole. Melting eight pairs again in r²SCAN moved their mean barriers by up to 0.7 eV, and the standard errors leave that out.", "A stack has a gap if r²SCAN gives it over 0.3 eV at its one k-point. The others are averaged in, and the mean is unsound if they are the majority.", "By our own rule, a cell is partly crystallised if its cations' strongest Bragg peak is over half a perfect crystal's. Glassy ones have 0.15 to 0.4 of it, and some lie between.", "The hybrid's gaps of these glasses can miss those of real films by about 2 eV either way. Silica's is 9.9 eV against a measured 8.9 (Afanas'ev and Stesmans, 2000)."], "against_photoemission": "This very pair wasn't compared. In the check's HfO₂ on Si, the insulator's conduction edge over the channel's valence edge is 0.65 eV below the median of 3 series of measurements (whose values span 0.1 eV), and the barrier for holes is 1.12 eV above the median of 6 series of measurements (whose values span 0.6 eV). In the check's Hf₀.₇Si₀.₃O₂ on Si, the insulator's conduction edge over the channel's valence edge is 0.37 eV below the median of 2 series of measurements (whose values span 0.5 eV), and the barrier for holes is 1.20 eV above the median of 2 series of measurements (whose values span 0.6 eV). In the check's Hf₀.₉Si₀.₁O₂ on Si, the insulator's conduction edge over the channel's valence edge is 0.25 eV below one group's measured value, and the barrier for holes is 0.63 eV above one group's measured value. This design may miss by another amount.", "this_stack": {"electron_barrier_ev": 0.275, "hole_barrier_ev": 3.94, "r2scan_gap_at_one_k_point_ev": 0.217}, "mean_of_all_stacks": {"electron_barrier_ev": 0.725, "hole_barrier_ev": 3.49, "percent_with_a_gap": 60.0}, "partly_crystallised": false, "strongest_bragg_peak_of_the_cations": 0.264, "mean_atom_of_the_channel_faces": {"bonds_to_insulator_anions": 2.0, "bonds_to_insulator_cations": 0.0, "bonds_along_the_face": 0.0, "share_with_under_four_bonds": 0.0}, "largest_force_left_ev_angstrom": 0.091, "quench_ps": 13.8, "structure_from_learned_potential": {"lattice_angstrom": [[10.88, 0.0, 0.0], [0.0, 10.88, 0.0], [0.0, 0.0, 30.163]], "sites_fractional": [["Si", 0.9625, 0.9834, 0.4477], ["Si", 0.2732, 0.2711, 0.4489], ["Si", 0.9877, 0.4546, 0.4573], ["Si", 0.2502, 0.7743, 0.459], ["Si", 0.4717, 0.9688, 0.4544], ["Si", 0.7591, 0.2677, 0.4519], ["Si", 0.4772, 0.478, 0.4495], ["Si", 0.7698, 0.7644, 0.456], ["Si", 0.1248, 0.3694, 0.4043], ["Si", 0.3771, 0.1194, 0.4078], ["Si", 0.1195, 0.8779, 0.4083], ["Si", 0.3609, 0.6269, 0.4108], ["Si", 0.6216, 0.3749, 0.4052], ["Si", 0.8596, 0.1251, 0.4038], ["Si", 0.62, 0.8648, 0.4095], ["Si", 0.8821, 0.6171, 0.4134], ["Si", 0.9966, 0.2448, 0.3605], ["Si", 0.2471, 0.0001, 0.362], ["Si", 0.9988, 0.7456, 0.3636], ["Si", 0.2463, 0.5018, 0.3614], ["Si", 0.4997, 0.2456, 0.3612], ["Si", 0.7393, 0.9935, 0.3611], ["Si", 0.4941, 0.7438, 0.3631], ["Si", 0.7524, 0.5027, 0.3631], ["Si", 0.125, 0.125, 0.3156], ["Si", 0.375, 0.375, 0.3156], ["Si", 0.125, 0.625, 0.3156], ["Si", 0.375, 0.875, 0.3156], ["Si", 0.625, 0.125, 0.3156], ["Si", 0.875, 0.375, 0.3156], ["Si", 0.625, 0.625, 0.3156], ["Si", 0.875, 0.875, 0.3156], ["Si", 0.0, 0.0, 0.2705], ["Si", 0.25, 0.25, 0.2705], ["Si", 0.0, 0.5, 0.2705], ["Si", 0.25, 0.75, 0.2705], ["Si", 0.5, 0.0, 0.2705], ["Si", 0.75, 0.25, 0.2705], ["Si", 0.5, 0.5, 0.2705], ["Si", 0.75, 0.75, 0.2705], ["Si", 0.125, 0.375, 0.2254], ["Si", 0.375, 0.125, 0.2254], ["Si", 0.125, 0.875, 0.2254], ["Si", 0.375, 0.625, 0.2254], ["Si", 0.625, 0.375, 0.2254], ["Si", 0.875, 0.125, 0.2254], ["Si", 0.625, 0.875, 0.2254], ["Si", 0.875, 0.625, 0.2254], ["Si", 0.0, 0.25, 0.1803], ["Si", 0.25, 0.0, 0.1803], ["Si", 0.0, 0.75, 0.1803], ["Si", 0.25, 0.5, 0.1803], ["Si", 0.5, 0.25, 0.1803], ["Si", 0.75, 0.0, 0.1803], ["Si", 0.5, 0.75, 0.1803], ["Si", 0.75, 0.5, 0.1803], ["Si", 0.125, 0.125, 0.1353], ["Si", 0.375, 0.375, 0.1353], ["Si", 0.125, 0.625, 0.1353], ["Si", 0.375, 0.875, 0.1353], ["Si", 0.625, 0.125, 0.1353], ["Si", 0.875, 0.375, 0.1353], ["Si", 0.625, 0.625, 0.1353], ["Si", 0.875, 0.875, 0.1353], ["Si", 0.9992, 0.9982, 0.0889], ["Si", 0.2499, 0.2545, 0.0891], ["Si", 0.001, 0.4971, 0.0873], ["Si", 0.2517, 0.7483, 0.0898], ["Si", 0.5004, 0.9974, 0.0903], ["Si", 0.7586, 0.2451, 0.0905], ["Si", 0.4976, 0.4981, 0.0915], ["Si", 0.7563, 0.7449, 0.0887], ["Si", 0.1295, 0.3769, 0.0399], ["Si", 0.3764, 0.1267, 0.0462], ["Si", 0.1235, 0.8691, 0.0446], ["Si", 0.373, 0.6178, 0.045], ["Si", 0.6294, 0.3736, 0.0507], ["Si", 0.8784, 0.1226, 0.0409], ["Si", 0.6253, 0.8689, 0.0461], ["Si", 0.8776, 0.6186, 0.0394], ["Si", 0.0281, 0.2279, 0.9956], ["Si", 0.233, 0.0169, 0.0041], ["Si", 0.023, 0.729, 0.9949], ["Si", 0.2359, 0.5231, 0.9929], ["Si", 0.5328, 0.2279, 0.0062], ["Si", 0.7277, 0.0092, 0.0001], ["Si", 0.5191, 0.722, 0.003], ["Si", 0.7208, 0.5085, 0.9996], ["Ti", 0.4788, 0.8281, 0.5887], ["O", 0.9365, 0.2431, 0.56], ["O", 0.05, 0.4227, 0.7561], ["O", 0.8287, 0.8795, 0.6483], ["O", 0.5629, 0.2284, 0.5918], ["O", 0.9199, 0.3177, 0.6978], ["O", 0.6351, 0.7336, 0.704], ["O", 0.9515, 0.0398, 0.8906], ["O", 0.3295, 0.0438, 0.81], ["O", 0.8635, 0.1327, 0.8041], ["O", 0.5558, 0.517, 0.9038], ["O", 0.9939, 0.0655, 0.492], ["Hf", 0.2164, 0.016, 0.7557], ["O", 0.3229, 0.7936, 0.8025], ["O", 0.28, 0.375, 0.5662], ["Ti", 0.6222, 0.3523, 0.9166], ["Ti", 0.7512, 0.348, 0.7004], ["Hf", 0.3559, 0.1598, 0.8619], ["O", 0.1069, 0.6289, 0.6846], ["Hf", 0.566, 0.1062, 0.7428], ["O", 0.3627, 0.872, 0.4684], ["O", 0.7417, 0.419, 0.7558], ["O", 0.5735, 0.7392, 0.8026], ["O", 0.3807, 0.1101, 0.7306], ["O", 0.1679, 0.1992, 0.7486], ["Hf", 0.6329, 0.1041, 0.5438], ["O", 0.7561, 0.7159, 0.881], ["Hf", 0.905, 0.9383, 0.7937], ["O", 0.9632, 0.8048, 0.8489], ["O", 0.6255, 0.1167, 0.9921], ["O", 0.7237, 0.7214, 0.5053], ["O", 0.0795, 0.3848, 0.6113], ["Ti", 0.6634, 0.8057, 0.7545], ["Hf", 0.105, 0.7511, 0.5659], ["O", 0.7379, 0.4251, 0.9547], ["O", 0.7521, 0.322, 0.6351], ["Ti", 0.1611, 0.5213, 0.7239], ["O", 0.3398, 0.0812, 0.6361], ["O", 0.9249, 0.1126, 0.6414], ["O", 0.6145, 0.043, 0.6778], ["Hf", 0.365, 0.6165, 0.7832], ["O", 0.2575, 0.5807, 0.8482], ["O", 0.5317, 0.0185, 0.5003], ["O", 0.2962, 0.481, 0.9458], ["Hf", 0.237, 0.7567, 0.6676], ["O", 0.1661, 0.6285, 0.7762], ["O", 0.4861, 0.7697, 0.8754], ["Ti", 0.852, 0.6524, 0.8326], ["O", 0.8703, 0.8745, 0.4662], ["O", 0.2962, 0.9603, 0.9605], ["O", 0.6401, 0.4773, 0.674], ["Hf", 0.986, 0.236, 0.7586], ["O", 0.763, 0.951, 0.9524], ["Hf", 0.4651, 0.8979, 0.8228], ["O", 0.8689, 0.364, 0.4646], ["O", 0.9405, 0.689, 0.5789], ["Ti", 0.5967, 0.4444, 0.7837], ["O", 0.0577, 0.4524, 0.5052], ["Ti", 0.9626, 0.0692, 0.5497], ["Ti", 0.6029, 0.6309, 0.5377], ["Hf", 0.819, 0.0259, 0.6853], ["O", 0.479, 0.5247, 0.8277], ["O", 0.0285, 0.2875, 0.8272], ["O", 0.4492, 0.7713, 0.9594], ["O", 0.3784, 0.3716, 0.4646], ["Ti", 0.504, 0.1189, 0.6379], ["O", 0.7157, 0.2367, 0.8849], ["Hf", 0.1223, 0.3119, 0.5426], ["O", 0.7308, 0.192, 0.7222], ["O", 0.207, 0.1275, 0.8942], ["O", 0.0049, 0.5762, 0.8396], ["O", 0.6253, 0.6219, 0.9891], ["Hf", 0.2501, 0.4666, 0.6193], ["O", 0.7647, 0.9495, 0.8468], ["Hf", 0.0429, 0.1915, 0.8875], ["O", 0.5479, 0.9928, 0.5933], ["O", 0.8252, 0.7551, 0.7832], ["O", 0.5182, 0.5448, 0.746], ["O", 0.5154, 0.3012, 0.9596], ["O", 0.5302, 0.9254, 0.759], ["O", 0.9961, 0.9069, 0.5621], ["O", 0.5497, 0.5356, 0.4915], ["O", 0.5112, 0.2984, 0.7655], ["Hf", 0.1341, 0.4488, 0.8174], ["O", 0.4852, 0.2633, 0.6758], ["Hf", 0.1446, 0.751, 0.8337], ["O", 0.4384, 0.999, 0.8839], ["O", 0.7894, 0.013, 0.5587], ["Hf", 0.5095, 0.6135, 0.6809], ["O", 0.3363, 0.6355, 0.7122], ["O", 0.2015, 0.2256, 0.4924], ["O", 0.4584, 0.7089, 0.5465], ["Hf", 0.8665, 0.8788, 0.9051], ["O", 0.3296, 0.9093, 0.568], ["O", 0.129, 0.1186, 0.5715], ["Ti", 0.2317, 0.006, 0.5992], ["O", 0.2134, 0.6412, 0.605], ["O", 0.9709, 0.0518, 0.7353], ["Hf", 0.9296, 0.2846, 0.6255], ["Hf", 0.3503, 0.2922, 0.7252], ["O", 0.1299, 0.6273, 0.9824], ["O", 0.0002, 0.2706, 0.9446], ["Hf", 0.8223, 0.8287, 0.5863], ["Ti", 0.5874, 0.3964, 0.6191], ["O", 0.6482, 0.76, 0.5877], ["O", 0.6333, 0.4958, 0.5766], ["O", 0.1511, 0.8691, 0.6232], ["O", 0.7033, 0.2135, 0.4977], ["O", 0.4233, 0.7611, 0.6432], ["O", 0.1285, 0.1167, 0.9896], ["O", 0.4723, 0.3013, 0.8775], ["O", 0.7619, 0.9498, 0.7466], ["O", 0.2311, 0.8121, 0.8873], ["O", 0.289, 0.4365, 0.7693], ["O", 0.2404, 0.4001, 0.6852], ["Ti", 0.7318, 0.1154, 0.8425], ["Ti", 0.5987, 0.6448, 0.8636], ["O", 0.2321, 0.8912, 0.7106], ["O", 0.1754, 0.7397, 0.5043], ["O", 0.7162, 0.5437, 0.827], ["O", 0.9683, 0.7885, 0.9497], ["O", 0.0968, 0.9146, 0.7955], ["Ti", 0.366, 0.8651, 0.9182], ["Hf", 0.3703, 0.4619, 0.8852], ["O", 0.5879, 0.1003, 0.8128], ["O", 0.2502, 0.3404, 0.8561], ["O", 0.438, 0.4916, 0.6334]]}, "structure_after_r2scan": {"lattice_angstrom": [[10.88, 0.0, 0.0], [0.0, 10.88, 0.0], [0.0, 0.0, 30.163]], "sites_fractional": [["Si", 0.9653, 0.9882, 0.4451], ["Si", 0.2772, 0.2767, 0.4487], ["Si", 0.9886, 0.4577, 0.4555], ["Si", 0.2536, 0.7784, 0.4566], ["Si", 0.4743, 0.9725, 0.4522], ["Si", 0.7598, 0.2724, 0.4495], ["Si", 0.4794, 0.4843, 0.4471], ["Si", 0.7739, 0.7701, 0.4556], ["Si", 0.1267, 0.3712, 0.4043], ["Si", 0.3783, 0.1236, 0.4077], ["Si", 0.1216, 0.8811, 0.4072], ["Si", 0.3607, 0.6304, 0.4097], ["Si", 0.6226, 0.3792, 0.4039], ["Si", 0.8593, 0.1281, 0.4026], ["Si", 0.6222, 0.8665, 0.4092], ["Si", 0.8834, 0.6203, 0.4138], ["Si", 0.9986, 0.2468, 0.3601], ["Si", 0.2498, 0.0026, 0.3614], ["Si", 0.9996, 0.7474, 0.3632], ["Si", 0.2475, 0.5025, 0.3608], ["Si", 0.5009, 0.2476, 0.3606], ["Si", 0.7407, 0.9941, 0.3604], ["Si", 0.4957, 0.7454, 0.3624], ["Si", 0.7547, 0.505, 0.3624], ["Si", 0.125, 0.125, 0.3156], ["Si", 0.375, 0.375, 0.3156], ["Si", 0.125, 0.625, 0.3156], ["Si", 0.375, 0.875, 0.3156], ["Si", 0.625, 0.125, 0.3156], ["Si", 0.875, 0.375, 0.3156], ["Si", 0.625, 0.625, 0.3156], ["Si", 0.875, 0.875, 0.3156], ["Si", 0.0, 0.0, 0.2705], ["Si", 0.25, 0.25, 0.2705], ["Si", 0.0, 0.5, 0.2705], ["Si", 0.25, 0.75, 0.2705], ["Si", 0.5, 0.0, 0.2705], ["Si", 0.75, 0.25, 0.2705], ["Si", 0.5, 0.5, 0.2705], ["Si", 0.75, 0.75, 0.2705], ["Si", 0.125, 0.375, 0.2254], ["Si", 0.375, 0.125, 0.2254], ["Si", 0.125, 0.875, 0.2254], ["Si", 0.375, 0.625, 0.2254], ["Si", 0.625, 0.375, 0.2254], ["Si", 0.875, 0.125, 0.2254], ["Si", 0.625, 0.875, 0.2254], ["Si", 0.875, 0.625, 0.2254], ["Si", 0.0, 0.25, 0.1803], ["Si", 0.25, 0.0, 0.1803], ["Si", 0.0, 0.75, 0.1803], ["Si", 0.25, 0.5, 0.1803], ["Si", 0.5, 0.25, 0.1803], ["Si", 0.75, 0.0, 0.1803], ["Si", 0.5, 0.75, 0.1803], ["Si", 0.75, 0.5, 0.1803], ["Si", 0.125, 0.125, 0.1353], ["Si", 0.375, 0.375, 0.1353], ["Si", 0.125, 0.625, 0.1353], ["Si", 0.375, 0.875, 0.1353], ["Si", 0.625, 0.125, 0.1353], ["Si", 0.875, 0.375, 0.1353], ["Si", 0.625, 0.625, 0.1353], ["Si", 0.875, 0.875, 0.1353], ["Si", 0.9997, 0.9986, 0.0886], ["Si", 0.2491, 0.2561, 0.0891], ["Si", 0.0011, 0.4987, 0.0871], ["Si", 0.2511, 0.7493, 0.0897], ["Si", 0.5003, 0.9991, 0.09], ["Si", 0.7583, 0.2459, 0.0906], ["Si", 0.4965, 0.4992, 0.0915], ["Si", 0.755, 0.7474, 0.0885], ["Si", 0.1299, 0.3795, 0.0389], ["Si", 0.3778, 0.1314, 0.046], ["Si", 0.1262, 0.872, 0.0437], ["Si", 0.3725, 0.6201, 0.0445], ["Si", 0.6307, 0.3766, 0.0511], ["Si", 0.8793, 0.1249, 0.0409], ["Si", 0.6266, 0.8733, 0.0449], ["Si", 0.8797, 0.6242, 0.0394], ["Si", 0.0293, 0.2279, 0.9959], ["Si", 0.2357, 0.0219, 0.004], ["Si", 0.0251, 0.7342, 0.9942], ["Si", 0.2351, 0.5281, 0.9925], ["Si", 0.5348, 0.2333, 0.0063], ["Si", 0.7289, 0.0165, 0.9994], ["Si", 0.5204, 0.724, 0.0036], ["Si", 0.7228, 0.5135, 0.0013], ["Ti", 0.4794, 0.8368, 0.5864], ["O", 0.9364, 0.2468, 0.5608], ["O", 0.0578, 0.4429, 0.7572], ["O", 0.8164, 0.8793, 0.6352], ["O", 0.5677, 0.2373, 0.5908], ["O", 0.9261, 0.3238, 0.6992], ["O", 0.6436, 0.7514, 0.705], ["O", 0.9524, 0.0483, 0.8797], ["O", 0.3431, 0.0595, 0.8082], ["O", 0.8585, 0.1511, 0.8002], ["O", 0.5658, 0.5273, 0.9033], ["O", 0.9989, 0.0755, 0.4886], ["Hf", 0.2156, 0.0348, 0.7565], ["O", 0.3381, 0.8071, 0.8035], ["O", 0.2811, 0.3924, 0.5646], ["Ti", 0.6302, 0.3583, 0.9178], ["Ti", 0.7583, 0.3564, 0.6999], ["Hf", 0.3653, 0.1694, 0.8616], ["O", 0.113, 0.6527, 0.6871], ["Hf", 0.5636, 0.1287, 0.7434], ["O", 0.3656, 0.876, 0.4667], ["O", 0.7481, 0.4235, 0.7562], ["O", 0.5819, 0.7484, 0.8001], ["O", 0.3852, 0.1258, 0.7274], ["O", 0.1863, 0.2299, 0.7495], ["Hf", 0.6321, 0.1124, 0.5412], ["O", 0.7668, 0.7274, 0.8815], ["Hf", 0.9236, 0.9557, 0.7964], ["O", 0.9723, 0.8155, 0.8501], ["O", 0.6257, 0.1226, 0.9898], ["O", 0.7316, 0.7353, 0.5076], ["O", 0.085, 0.3853, 0.6127], ["Ti", 0.6833, 0.8183, 0.7557], ["Hf", 0.113, 0.7612, 0.5639], ["O", 0.7424, 0.4315, 0.9555], ["O", 0.7608, 0.3363, 0.6344], ["Ti", 0.1673, 0.543, 0.7253], ["O", 0.3341, 0.0962, 0.6325], ["O", 0.9147, 0.1145, 0.6462], ["O", 0.6021, 0.0486, 0.676], ["Hf", 0.3789, 0.6322, 0.7834], ["O", 0.2728, 0.5915, 0.8479], ["O", 0.5335, 0.0228, 0.4986], ["O", 0.298, 0.4865, 0.9451], ["Hf", 0.2437, 0.7759, 0.6685], ["O", 0.1783, 0.6461, 0.7771], ["O", 0.5029, 0.7808, 0.8747], ["Ti", 0.8657, 0.6651, 0.8337], ["O", 0.8747, 0.8804, 0.466], ["O", 0.3051, 0.971, 0.9599], ["O", 0.6453, 0.4893, 0.6733], ["Hf", 0.9973, 0.2553, 0.7611], ["O", 0.7677, 0.9659, 0.9503], ["Hf", 0.4792, 0.9099, 0.823], ["O", 0.8705, 0.3665, 0.4629], ["O", 0.9478, 0.695, 0.5716], ["Ti", 0.6038, 0.4567, 0.7832], ["O", 0.0569, 0.4561, 0.5042], ["Ti", 0.962, 0.0765, 0.5455], ["Ti", 0.5992, 0.6373, 0.5365], ["Hf", 0.7892, 0.0123, 0.6755], ["O", 0.4914, 0.5344, 0.827], ["O", 0.0363, 0.3024, 0.828], ["O", 0.4522, 0.7721, 0.9588], ["O", 0.3831, 0.3776, 0.4639], ["Ti", 0.4975, 0.1327, 0.6358], ["O", 0.727, 0.2472, 0.8855], ["Hf", 0.1253, 0.3211, 0.5423], ["O", 0.7227, 0.2016, 0.7174], ["O", 0.2097, 0.1369, 0.8903], ["O", 0.0194, 0.5894, 0.8406], ["O", 0.6259, 0.6241, 0.9885], ["Hf", 0.2525, 0.479, 0.6188], ["O", 0.7634, 0.9593, 0.8428], ["Hf", 0.045, 0.1997, 0.8869], ["O", 0.5441, 0.0025, 0.5911], ["O", 0.84, 0.7667, 0.7848], ["O", 0.5288, 0.5571, 0.7447], ["O", 0.5189, 0.309, 0.9593], ["O", 0.5638, 0.9475, 0.762], ["O", 0.002, 0.9156, 0.5586], ["O", 0.5549, 0.5473, 0.4883], ["O", 0.513, 0.3154, 0.763], ["Hf", 0.1477, 0.4625, 0.8178], ["O", 0.4829, 0.2794, 0.6707], ["Hf", 0.156, 0.7617, 0.8358], ["O", 0.4477, 0.0082, 0.883], ["O", 0.7895, 0.0182, 0.5524], ["Hf", 0.5176, 0.6293, 0.6802], ["O", 0.3483, 0.6569, 0.7125], ["O", 0.2084, 0.234, 0.4936], ["O", 0.4544, 0.715, 0.5446], ["Hf", 0.8688, 0.8869, 0.9046], ["O", 0.3231, 0.9143, 0.5657], ["O", 0.1271, 0.1279, 0.5699], ["Ti", 0.2281, 0.0143, 0.5969], ["O", 0.2147, 0.6528, 0.6058], ["O", 0.0239, 0.072, 0.7509], ["Hf", 0.9339, 0.2844, 0.6265], ["Hf", 0.3488, 0.3105, 0.725], ["O", 0.1297, 0.6316, 0.9795], ["O", 0.9981, 0.2699, 0.9444], ["Hf", 0.822, 0.828, 0.5725], ["Ti", 0.5874, 0.405, 0.6204], ["O", 0.6432, 0.7671, 0.5846], ["O", 0.6259, 0.5046, 0.5762], ["O", 0.1508, 0.8803, 0.6235], ["O", 0.7016, 0.2211, 0.4958], ["O", 0.4278, 0.7752, 0.6419], ["O", 0.1298, 0.1175, 0.9866], ["O", 0.4817, 0.3117, 0.8774], ["O", 0.8063, 0.9492, 0.7385], ["O", 0.243, 0.8192, 0.8889], ["O", 0.2982, 0.4561, 0.7688], ["O", 0.2443, 0.4225, 0.6854], ["Ti", 0.7377, 0.1285, 0.8419], ["Ti", 0.6101, 0.6523, 0.8637], ["O", 0.2373, 0.9117, 0.7105], ["O", 0.1805, 0.7436, 0.5026], ["O", 0.7288, 0.5591, 0.826], ["O", 0.9703, 0.7987, 0.9492], ["O", 0.1146, 0.9166, 0.7987], ["Ti", 0.3765, 0.8741, 0.9194], ["Hf", 0.3797, 0.4711, 0.8862], ["O", 0.5924, 0.1297, 0.8131], ["O", 0.2636, 0.3517, 0.8545], ["O", 0.4404, 0.5071, 0.6343]]}, "definitions": "The barrier for holes is the channel's valence edge less the insulator's, and that for electrons is the insulator's conduction edge less the channel's. By our own rule, the glass's valence edge passes over one filled level for every 20 anions, which in oxides usually puts it 0.2 to 0.7 eV under the highest, and with nitrogen can put it further. Its conduction edge passes over up to as many empty levels that are spread over fewer than ten atoms.", "run_times": ["r²SCAN and HSE06 on the channel's crystal in our DFT code (8 atoms): 26 s on 16 vCPUs (Intel Xeon).", "melt, quench and vibrations of the glass with PET-MAD, 6 runs (105 atoms): 1,919 to 3,175 s each on 4 vCPUs (AMD EPYC).", "r²SCAN relaxation of the glass in our DFT code, 6 runs (105 atoms): 136 to 359 s each on 16 vCPUs (AMD EPYC).", "levels of the glass in our DFT code, once with HSE06 and twice with dielectric-dependent PBE0, 6 runs (105 atoms): 445 to 846 s each on 16 vCPUs (AMD EPYC, Intel Xeon).", "melt and quench of the insulator on the channel with PET-MAD, 10 runs (215 atoms): 458 to 1,498 s each on 16 vCPUs (AMD EPYC, Intel Xeon).", "r²SCAN relaxation of the stack in our DFT code, 10 runs (215 atoms): 150 to 654 s each on 16 vCPUs (AMD EPYC, Intel Xeon)."]}